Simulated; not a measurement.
{"formula": "CaY2Mg9", "space_group": "R-3m", "property": "electric field gradients and quadrupole couplings", "method": {"name": "r²SCAN", "program": "dft", "known_error": "In our tests on 74 crystals, none a known magnet or with a U, 83 quadrupole couplings lay typically 10% from the measured ones, but small ones can be far off, and in four salts with nearly degenerate d orbitals Fe's Mössbauer splittings were mostly 1.6 to 3 times too large."}, "notes": ["The gradients are for atoms at rest. Vzz is the tensor's principal value of largest size. A coupling is the size of eQVzz/h, for the isotope's tabulated quadrupole moment Q (Stone, IAEA, INDC(NDS)-0833, 2021). A site's number counts its element's sites in the structure's order.", "The gradients are those of the magnetic state, whose order, uneven filling of the orbitals or slight distortion can give a site a gradient or an asymmetry that the structure's symmetry forbids. Where it makes a site's atoms differ, the largest is given. An NQR line leaves out the hyperfine field of that order, which would split it."], "caution": "Some of these results are doubtful; see the notes after them.", "values": {"sites": {"Ca": {"Vzz_1e21_V_per_m2": 0.24, "asymmetry": 0.0, "isotope": "43Ca", "quadrupole_coupling_size_MHz": 0.235, "highest_NQR_line_MHz": 0.05}, "Y": {"Vzz_1e21_V_per_m2": 1.93, "asymmetry": 0.0}, "Mg1": {"Vzz_1e21_V_per_m2": 0.54, "asymmetry": 0.0, "Vzz_axis": "along c", "isotope": "25Mg", "quadrupole_coupling_size_MHz": 2.59, "highest_NQR_line_MHz": 0.776}, "Mg2": {"Vzz_1e21_V_per_m2": -0.74, "asymmetry": 0.0, "Vzz_axis": "along c", "isotope": "25Mg", "quadrupole_coupling_size_MHz": 3.56, "highest_NQR_line_MHz": 1.07}, "Mg3": {"Vzz_1e21_V_per_m2": -0.33, "asymmetry": 0.71, "Vzz_axis": "towards a neighbouring Mg", "isotope": "25Mg", "quadrupole_coupling_size_MHz": 1.59, "highest_NQR_line_MHz": 0.441}}}, "structure": {"cell": {"a": 6.086, "c": 29.463}, "sites": [["Ca", "3a", 0, 0, 0], ["Y", "6c", 0, 0, 0.1461], ["Mg", "3b", 0, 0, 0.5], ["Mg", "6c", 0, 0, 0.3344], ["Mg", "18h", 0.1642, 0.8358, 0.2483]], "relaxed_in": "r²SCAN", "starting_structure": "a calculated one from the Alexandria database"}, "ground_state": {"method": "r²SCAN", "program": "dft", "energy_above_hull_meV_per_atom": 30, "magnetic_order": "ferromagnetic", "kind_of_order_is_decided_in_this_method": false}, "notes_on_the_results": {"notes": ["At Mg3, a coarser mesh of k-points changes the gradient by 5%.", "At Ca and Y, a coarser mesh of k-points may change the gradient by up to a quarter, or by 0.04 × 10²¹ V/m² where it is small.", "The remaining notes are on the crystal's structure and ground state.", "The magnetic order is undecided, since the lowest states are too close to rank with confidence. DFT often gives a metal weak moments that the real one lacks, so this one's may not be real."]}, "run_times": {"this_property": ["r²SCAN single point with electric field gradients, 2 runs (12 atoms, spin-polarised): 25 s (256 k-points) and 58 s (784 k-points) on 16 vCPUs (AMD EPYC)."]}}